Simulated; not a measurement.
{"formula": "C12H21ClO3Sn2", "space_group": "P-1", "property": "Bader charges", "method": {"name": "r²SCAN+rVV10, with Bader's analysis of the density", "program": "our DFT code", "known_error": "In our tests on over 100 crystals, our DFT code's and VASP's mean charges of an element differed by 0.01 e in the median, and by about 0.3 e at most, in perchlorates, where our DFT code's match a calculation with all the electrons."}, "notes": ["Sites are numbered by element in the order of the structure's list, and are given only where an element's atoms differ by 0.05 e or more.", "A Bader charge is not an oxidation state: in a salt it's usually smaller, and in an alloy it also counts how the atoms share the space.", "Our own script averages the atoms' charges, and gives any maximum of the density on a bond between two like atoms of a non-metal or metalloid to those atoms.", "The values leave out spin–orbit coupling.", "The remaining notes are on the crystal's structure and ground state.", "In a crystal of molecules, the gap in r²SCAN+rVV10 was typically 35 to 45% narrower than by G₀W₀ in our tests."], "values": {"mean_charges_e": {"Sn": 2.0, "H": 0.04, "C": -0.01, "O": -1.3, "Cl": -0.71}, "charges_of_unlike_sites_e": {"H1": 0.04, "H2": 0.06, "H3": 0.03, "H4": 0.04, "H5": 0.04, "H6": 0.04, "H7": 0.06, "H8": 0.05, "H9": 0.05, "H10": 0.05, "H11": 0.06, "H12": 0.05, "H13": 0.05, "H14": 0.02, "H15": 0.06, "H16": 0.0, "H17": 0.05, "H18": 0.03, "H19": -0.01, "H20": 0.03, "H21": 0.01, "C1": -0.42, "C2": -0.44, "C3": -0.43, "C4": 1.66, "C5": -0.1, "C6": -0.08, "C7": -0.43, "C8": 0.03, "C9": 0.01, "C10": -0.01, "C11": 0.03, "C12": 0.01}, "mean_basin_volumes_Å3": {"Sn": 14.5, "H": 7.2, "C": 10.2, "O": 15.5, "Cl": 32.9}}, "structure": {"cell": {"a": 8.951, "b": 9.415, "c": 10.163, "alpha": 111.01, "beta": 96.64, "gamma": 94.8}, "sites": [["Sn", "2i", 0.0386, 0.1965, 0.2215], ["Sn", "2i", 0.1603, 0.476, 0.5819], ["H", "2i", -0.0166, 0.3011, 0.6678], ["H", "2i", 0.0292, 0.9245, 0.2471], ["H", "2i", 0.0714, 0.9528, 0.6257], ["H", "2i", 0.0972, 0.4434, 0.8225], ["H", "2i", 0.1105, 0.2808, 0.009], ["H", "2i", 0.1592, 0.0472, 0.8085], ["H", "2i", 0.1734, 0.2763, 0.7173], ["H", "2i", 0.1467, 0.6552, 0.1515], ["H", "2i", 0.2144, 0.4111, 0.1765], ["H", "2i", 0.2736, 0.2276, 0.0896], ["H", "2i", 0.2849, 0.8789, 0.3894], ["H", "2i", 0.323, 0.7432, 0.6217], ["H", "2i", 0.3572, 0.5994, 0.461], ["H", "2i", 0.3513, 0.5622, 0.981], ["H", "2i", 0.4075, 0.0401, 0.2035], ["H", "2i", 0.3745, 0.2873, 0.8794], ["H", "2i", 0.4503, 0.6098, 0.6285], ["H", "2i", 0.4581, 0.7922, 0.9414], ["H", "2i", 0.4166, 0.012, 0.8494], ["H", "2i", 0.4238, 0.078, 0.6309], ["H", "2i", 0.4634, 0.3789, 0.7753], ["C", "2i", 0.053, 0.9945, 0.7366], ["C", "2i", 0.0978, 0.3601, 0.7156], ["C", "2i", 0.177, 0.2908, 0.1095], ["C", "2i", 0.2357, 0.8401, 0.9695], ["C", "2i", 0.2654, 0.7029, 0.1774], ["C", "2i", 0.3351, 0.8161, 0.2973], ["C", "2i", 0.3455, 0.6253, 0.5725], ["C", "2i", 0.3756, 0.6709, 0.0717], ["C", "2i", 0.3901, 0.8159, 0.0278], ["C", "2i", 0.4724, 0.9444, 0.1663], ["C", "2i", 0.4933, 0.8605, 0.2737], ["C", "2i", 0.4734, 0.2959, 0.8274], ["O", "2i", 0.014, 0.3845, 0.3939], ["O", "2i", 0.1668, 0.9466, 0.0333], ["O", "2i", 0.1758, 0.738, 0.8462], ["Cl", "2i", 0.2826, 0.2267, 0.4255]], "relaxed_in": "r²SCAN+rVV10", "starting_structure": "a measured one from the Crystallography Open Database"}, "ground_state": {"method": "r²SCAN+rVV10", "program": "our DFT code", "energy_above_hull_meV_per_atom": 150, "magnetic_order": "none"}, "notes_on_the_results": {"notes": ["The basins leave out 3% of the cell, where the density is under 0.001 electrons per bohr³.", "The remaining notes are on the crystal's structure and ground state.", "Its volume ends 7% smaller than in the measured structure from which it began. The calculation leaves out thermal and zero-point expansion."]}, "run_times": {"this_property": ["Our DFT code, r²SCAN+rVV10 single point with Bader charges (78 atoms, 60 k-points): 61 s on 16 vCPUs (Intel Xeon)."]}}